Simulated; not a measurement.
{"formula": "Bi2MnPdO6", "space_group": "R3", "property": "magnetocrystalline anisotropy and orbital moments", "method": {"name": "r²SCAN with spin–orbit coupling, in the projected form, by second variation", "program": "dft", "known_error": "On insulators with first-row d³ or high-spin d⁵ ions in our tests, it missed the measured anisotropy by up to 0.35 meV per magnetic atom. On eight of those in the DFT code, second variation missed by up to 0.13 meV, which was half of that crystal's measured value, and gave the wrong sign for one with a tiny anisotropy. r²SCAN has no unique form for spins that can tilt. On 60 random magnets with small cells, in the DFT code but with older PAW data and coarser k-meshes, the spin–orbit part in its multicollinear form, which we trust less, differed from the projected form's by a median of 21%, and had the other sign for 6. In the projected form, second variation came within 10% of self-consistent runs for 56 of the 58 of those that had both."}, "notes": ["With so heavy an element, second variation can be a third off a self-consistent result.", "The anisotropy is for 0 K, and includes the dipolar energy. We haven't tested the orbital moments against measurements.", "An element's sites are numbered as they come in the structure.", "The remaining notes are on the crystal's structure and ground state.", "In our tests on oxides, the gap in r²SCAN with a U missed measured ones by 0.5 eV on average, and was about as often too wide as too narrow.", "r²SCAN+U can choose the wrong magnetic order, or give one to a crystal that really has none."], "structure": {"cell": {"a": 5.662, "c": 13.944}, "sites": [["Bi", "3a", 0, 0, 0], ["Bi", "3a", 0, 0, 0.496], ["Mn", "3a", 0, 0, 0.2206], ["Pd", "3a", 0, 0, 0.7131], ["O", "9b", 0.0994, 0.3532, 0.7863], ["O", "9b", 0.1031, 0.7436, 0.2876]], "relaxed_in": "r²SCAN+U (U = 1.7 eV on Mn)", "starting_structure": "a calculated one from the Alexandria database"}, "values": {"anisotropy_constant_MJ_per_m3": 0.1, "anisotropy_energy_meV_per_magnetic_atom": 0.082, "easy_axis": "[0.25 0.39 1]", "hard_axis": "[1 0.50 −0.03]", "direction_is_clear_of_the_known_error": false, "orbital_moments_μB": {"spins along [0.25 0.39 1]": {"Mn": -0.009, "Pd": 0.004}, "spins along [0 1 −0.04]": {"Mn": -0.007, "Pd": 0.0}}}, "ground_state": {"method": "r²SCAN+U", "program": "dft", "energy_above_hull_meV_per_atom": 108, "magnetic_order": "antiferromagnetic"}, "notes_on_the_results": {"notes": ["In the calculated order, spins are opposed in 2/3 of the Mn–Mn pairs at 5.66 Å and in 1/3 at 5.68 Å. The real crystal's pattern can be another.", "Spin–orbit coupling is added to the collinear state by second variation. In r²SCAN the spin moments within atomic spheres are Mn ±3.73, O1 ±0.03 μB. This calculation leaves out the U, so its moments and gap differ from the ground state's. Without spin–orbit coupling, and on a rough k-mesh, the gap is about 0.6 eV.", "The easiest direction comes out as [0.25 0.39 1]. Spins along [0 1 −0.04] cost 0.082 meV per magnetic atom more, and along [1 0.50 −0.03], the hardest, 0.216. The barrier between the first two is K = 0.101 MJ/m³, to within about 0.004 from the k-points and their smearing. In our tests on insulators semilocal functionals have missed by as much as this K, so which direction is easiest is in some doubt. The order has less symmetry than the crystal, and this is for the domain whose spins are reversed by the shortest step along [110] and kept by that along b.", "In meV per magnetic atom, the energy along [0 1 −0.04] less that along [0.25 0.39 1] is made of +0.090 from spin–orbit coupling in second variation and −0.008 from the dipolar fields between the atoms (without a sample's shape). Half the change in each element's spin–orbit energy is Bi +0.049, Mn +0.127, Pd −0.070, O −0.004. That splits what two elements cause together equally between them, and would add up to the first part if second order were exact.", "Orbital moments are means over a site's atoms, projected on orthogonalised (Löwdin) atomic orbitals, in second variation, and positive where parallel to the atom's spin.", "The dipolar part is summed over the spin density of the run without spin–orbit coupling. It leaves out each atom's field on itself, taking an atom to be all the points that lie nearest to it. With touching spheres as the atoms, it would be −0.005 meV per magnetic atom, in place of −0.008.", "In its projected form, r²SCAN sees the spin density only along the direction that is being tested, so a tilt of the spins away from that direction has no exchange field.", "The finest k-mesh has 600 points, with a smearing of 0.05 eV. The directions are compared by their free energies at that smearing. The PAW data and the cutoff, of 594 eV, are the defaults of the DFT code."]}, "run_times": {"this_property": ["r²SCAN single point (20 atoms, 75 k-points, spin-polarised): 52 s on 8 vCPUs (Intel Xeon).", "NumPy and SciPy, dipolar sum over the spin density: 10 s on 8 vCPUs (Intel Xeon).", "r²SCAN single point with force-theorem magnetic anisotropy, continued from the converged state (20 atoms, 75 k-points, 600-point k-mesh for the non-self-consistent bands, spin-polarised): 16 min on 8 vCPUs (Intel Xeon).", "Together these used 2.2 vCPU-hours."]}}